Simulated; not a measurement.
{"formula": "Y2Cu5Zn12", "space_group": "R-3m", "property": "optical response and colour of a metal", "method": {"name": "r²SCAN", "program": "dft", "known_error": "In our tests on 21 metals, its reflectance near 633 nm missed the measured one by 4 percentage points in the median, but by 19 to 28 in copper, TiN and AuAl₂, and in an earlier test by 38 in VN."}, "notes": ["The spectrum is that of independent particles, without local fields or spin–orbit coupling. The free electrons' damping isn't calculated, but taken as 0.1 eV. The transitions between bands are smeared by 0.1 eV, and their lifetimes, which would smooth peaks and dips, are left out.", "A reflectance is a flat surface's at normal incidence, and the colour is that of its mirror reflection in daylight. They and ε are means over polarisations. The film is free-standing and has that mean ε, and the sunlight is AM1.5G. The sphere is far smaller than the wavelength, and a value for a range is a mean over photon energy. The dip is the lowest clear local minimum from 390 to 750 nm, and its place is only rough.", "r²SCAN puts the filled d bands of Cu too high, so any transitions from them begin too low, in a true metal by some tenths of an eV.", "The lowest plasmon is taken as the first energy at which ε₁ rises through zero with an ε₂ under 2, or under 5 if that zero is sharp. The strongest peak of energy loss can lie far higher. Over 8 eV ε₁ often grazes zero, so the plasmon can be many eV wide, and another zero could have counted. Its energy hasn't been tested against measurement."], "structure": {"cell": {"a": 8.727, "c": 12.762}, "sites": [["Y", "6c", 0, 0, 0.3368], ["Cu", "6c", 0, 0, 0.1005], ["Cu", "9d", 0.5, 0, 0.5], ["Zn", "18f", 0.2899, 0, 0], ["Zn", "18h", 0.1652, 0.8348, 0.1808]], "relaxed_in": "r²SCAN", "starting_structure": "a calculated one from the Alexandria database"}, "values": {"unscreened_plasma_energy_of_free_electrons_eV": 4.65, "least_unscreened_plasma_energy_over_polarisations_eV": 4.33, "polarisation_of_plasmon_and_onset": "along c", "lowest_plasmon_eV": 12.8, "interband_onset_eV": null, "reflectance_percent": {"450 nm": 45, "550 nm": 57, "633 nm": 71, "650 nm": 73}, "permittivity_at_633_nm": {"ε1": -11, "ε2": 10}, "dip_in_reflectance": {"wavelength_nm": 470, "reflectance_percent": 43}, "interband_ε2": {"0.5 eV": 163, "0.75 eV": 87, "1 eV": 52, "1.25 eV": 30, "1.5 eV": 19, "2 eV": 9.9, "3 eV": 14, "5 eV": 6.4}, "plasmonic_quality_−ε1/ε2_at_633_nm": 1.1, "colour_CIELAB": {"L*": 81, "a*": 7, "b*": 13, "C*": 15}, "sunlight_absorbed_by_an_opaque_piece_percent": 30, "daylight_through_a_10_nm_film_percent": 38, "width_of_hyperbolic_range_eV": 0.0, "absorption_of_a_small_sphere_in_water_um2_per_um3": {"400 to 700 nm": 21, "700 to 1350 nm": 2.9}, "mean_interband_ε2_from_800_to_2500_nm": 62}, "ground_state": {"method": "r²SCAN", "program": "dft", "energy_above_hull_meV_per_atom": 5, "magnetic_order": "none"}, "notes_on_the_results": {"notes": ["The free electrons' plasma energy is 4.65 eV (4.3 across c and 5.2 along c). The plasmon is given for light polarised along c, where the crystal conducts best. That polarisation's ε₁ first rises through zero at 2.63 eV, but with an ε₂ of 10 that is too damped to count as a plasmon. The lowest zero that is sharp, or has little loss, is the plasmon at 12.80 eV.", "Up to 8 eV, the mean ε₂ of the transitions between bands has a local peak of 14 at 3.0 eV. For light polarised along c, the ε₂ of the transitions between bands is already over 1 at 0.3 eV, the lowest energy that is looked at, so no onset is given. A clear window, in which it stays under 1 just above the plasmon, is looked for only where the plasmon lies under 5 eV.", "At 633 nm, depending on the polarisation, it reflects 69% across c and 73% along c, a contrast of 3 points by the unrounded values.", "Between 0.5 and 5 eV, a small sphere of it in water absorbs with its most prominent peak at 2.41 eV, where its cross-section for each volume is 28 μm² per μm³ and ε is −3.5 + 9.1i for the polarisation that absorbs most. By 5 eV that cross-section has risen further, to 78. The sphere's plasmon needs ε₁ near −3.5 and a small ε₂.", "From 2.80 eV to 2.95 eV, ε₁ is negative for one polarisation and positive for another. But to count as hyperbolic it has to be larger in size than ε₂ in both, and no such range is 0.05 eV wide. Within that stretch it comes nearest at 2.92 eV, where ε is −0.42 + 13i across c and 0.53 + 15i along c."]}, "run_times": {"this_property": ["r²SCAN single point with independent-particle optics (19 atoms, 200 k-points, 229 bands, k·p interpolation between the k-points): 3.1 min on 4 vCPUs (AMD EPYC)."]}}